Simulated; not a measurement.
{"formula": "YCu5S4", "space_group": "Immm", "property": "refractive index and optical absorption", "method": {"name": "r²SCAN by independent particles, moved to HSE06's gap, without excitons, local fields, phonons or spin–orbit coupling", "program": "dft", "known_error": "In our tests on 54 crystals with direct gaps over 1.2 eV, it missed the refractive index measured below the gap by 3% on average, while Abbe numbers were about a quarter too high, and absorption near the edge was often only half the measured."}, "notes": ["The onsets share the error of HSE06's gap. In our tests on 80 compounds of Cu or Ag, HSE06 missed the measured gap by 0.35 eV on average, and was usually too narrow.", "The remaining notes are on the crystal's structure and ground state.", "r²SCAN puts Cu's and Ag's filled d levels too high, so such a compound's gap is typically 0.6 to 1.1 eV too narrow, and can close."], "caution": "Some of these results are doubtful; see the notes after them.", "values": {"refractive_index_at_long_wavelengths": 2.98, "electronic_permittivity": 8.87, "refractive_index_at_589_nm": 3.27, "refractive_index_at_589_nm_by_polarisation": {"along a": 3.33, "along b": 3.4, "along c": 3.09}, "birefringence_at_long_wavelengths": 0.274, "birefringence_at_589_nm": 0.305, "abbe_number": null, "onset_of_direct_absorption_at_1_per_μm_eV": 1.39, "onset_above_band_gap_eV": 0.03, "onset_of_direct_absorption_at_10_per_μm_eV": 2.36, "direct_absorption_at_589_nm_per_μm": 6.3, "efficiency_of_an_ideal_solar_cell_0.5_μm_thick_by_direct_absorption_percent": 31.6}, "structure": {"cell": {"a": 3.81, "b": 6.932, "c": 12.438}, "sites": [["Y", "2a", 0, 0, 0], ["Cu", "2d", 0.5, 0, 0.5], ["Cu", "8l", 0, 0.2966, 0.3182], ["S", "4h", 0, 0.222, 0.5], ["S", "4i", 0, 0, 0.2241]], "relaxed_in": "r²SCAN", "starting_structure": "a calculated one from the Alexandria database"}, "ground_state": {"method": "r²SCAN", "program": "dft", "energy_above_hull_meV_per_atom": 95, "magnetic_order": "none"}, "notes_on_the_results": {"notes": ["Every transition is moved up by 0.88 eV, which makes the least direct gap 1.36 eV, as in HSE06. That is also its band gap.", "The transition across r²SCAN's least direct gap, at Γ, is allowed: its Kane energy 2|p|²/m is 1.64 eV, as a mean over polarisations (4.9 along a, 0.00 along b and 0.00 along c).", "Some polarisation reaches 1 per μm at 1.36 eV, and at 1.83 eV all of them do, a spread of 0.47 eV. By axis, it is first reached at 1.36 eV along a, 1.55 eV along b and 1.83 eV along c.", "Up to 8 eV, the mean ε₂, smoothed by 0.1 eV, has a peak of 12 at 4.3 eV.", "Light of 589 nm lies above the direct gap, so the index there is the real part of a complex one, which we haven't tested and which can change fast with the wavelength. The mean index doesn't rise from 656 nm to 486, where it is 3.26 and 3.25, so it has no Abbe number.", "Sunlight (AM1.5G) offers 34.3 mA/cm² above the band gap of 1.36 eV, of which a film 500 nm thick on a mirror, with no reflection at its front, absorbs 32.3. With only the radiative loss of a perfect absorber with that gap, a film's efficiency would be 31.6%. That is as uncertain as the absorption near the edge.", "The shift exceeds the gap that it corrects, so the strength of the absorption near the edge is uncertain."]}, "run_times": {"this_property": ["HSE06 single point with band energies (10 atoms, 135 k-points, bands at 7 k-points): 39 s on 16 vCPUs (Intel Xeon).", "r²SCAN single point with independent-particle optics (10 atoms, 225 k-points, 104 bands, k·p interpolation between the k-points): 69 s on 4 vCPUs (Intel Xeon).", "r²SCAN single point with independent-particle optics (10 atoms, 225 k-points, 1 k-point for the optics, 18 empty bands): 31 s on 4 vCPUs (Intel Xeon).", "Together these used 17 vCPU-minutes."]}}